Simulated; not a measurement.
{"formula": "Hf2MnSi2", "space_group": "C2/m", "property": "electric field gradients and quadrupole couplings", "method": {"name": "r²SCAN", "program": "dft", "known_error": "In our tests on 74 crystals, none a known magnet or with a U, 83 quadrupole couplings lay typically 10% from the measured ones, but small ones can be far off, and in four salts with nearly degenerate d orbitals Fe's Mössbauer splittings were mostly 1.6 to 3 times too large."}, "notes": ["The gradients are for atoms at rest. Vzz is the tensor's principal value of largest size. A coupling is the size of eQVzz/h, for the isotope's tabulated quadrupole moment Q (Stone, IAEA, INDC(NDS)-0833, 2021). A site's number counts its element's sites in the structure's order.", "Spin–orbit coupling is left out, which can move the gradients at and beside Hf. In our tests it moved some heavy elements' by next to nothing, and Bi's in Bi₂Se₃ by over half.", "The gradients are those of the magnetic state, whose order, uneven filling of the orbitals or slight distortion can give a site a gradient or an asymmetry that the structure's symmetry forbids. Where it makes a site's atoms differ, the largest is given. An NQR line leaves out the hyperfine field of that order, which would split it.", "The remaining notes are on the crystal's structure and ground state.", "r²SCAN can give a metal moments that are too large, or that the real one lacks, and can choose the wrong order."], "caution": "Some of these results are doubtful; see the notes after them.", "structure": {"cell": {"a": 10.23, "b": 3.796, "c": 9.472, "beta": 118.7}, "sites": [["Hf", "4i", 0.0087, 0, 0.1786], ["Hf", "4i", 0.1935, 0, 0.6066], ["Mn", "4i", 0.2798, 0, 0.1278], ["Si", "4i", 0.3681, 0, 0.9332], ["Si", "4i", 0.4828, 0, 0.617]], "relaxed_in": "r²SCAN", "starting_structure": "a calculated one from the Open Quantum Materials Database"}, "values": {"sites": {"Hf1": {"Vzz_1e21_V_per_m2": -6.96, "asymmetry": 0.67, "isotope": "177Hf", "quadrupole_coupling_size_MHz": 567, "highest_NQR_line_MHz": 116}, "Hf2": {"Vzz_1e21_V_per_m2": -10.2, "asymmetry": 0.25, "isotope": "177Hf", "quadrupole_coupling_size_MHz": 835, "highest_NQR_line_MHz": 178}, "Mn": {"Vzz_1e21_V_per_m2": -2.36, "asymmetry": 0.31, "Vzz_axis": "at 59° to its shortest bond (to Si)", "isotope": "55Mn", "quadrupole_coupling_size_MHz": 18.8, "highest_NQR_line_MHz": 5.54}, "Si1": {"Vzz_1e21_V_per_m2": 1.83, "asymmetry": 0.93}, "Si2": {"Vzz_1e21_V_per_m2": 2.27, "asymmetry": 0.12}}}, "ground_state": {"method": "r²SCAN", "program": "dft", "energy_above_hull_meV_per_atom": 42, "magnetic_order": "antiferromagnetic"}, "notes_on_the_results": {"notes": ["By Löwdin's projections, Mn's d orbitals hold 5.87 electrons, and dxy + dx²−y² − (dxz + dyz)/2 − dz² is −0.07, with z along the axis of Vzz. These counts move charge from anions to cations, so they compare only between sites with like neighbours, and to about 0.03 electron. A positive imbalance makes Vzz more positive, but uneven p orbitals, which aren't counted, often outweigh it.", "At Hf1, Hf2, Si1 and Si2, a coarser mesh of k-points may change the gradient by up to a quarter, or by 0.04 × 10²¹ V/m² where it is small.", "Where the asymmetry is near 1, Vzz's sign and axis say little."]}, "run_times": {"this_property": ["r²SCAN single point with electric field gradients, 2 runs (20 atoms, spin-polarised): 1.7 min (270 k-points) and 3.5 min (616 k-points) on 16 vCPUs (AMD EPYC).", "r²SCAN single point (20 atoms, 270 k-points, spin-polarised): 2.2 min on 16 vCPUs (AMD EPYC).", "Together these used 2.0 vCPU-hours."]}}